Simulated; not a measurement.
{"formula": "Cu6MnTaSe8", "space_group": "F-43m", "property": "lattice thermal conductivity", "of": {"temperature_K": 600}, "method": {"name": "the phonons' Boltzmann equation with three-phonon, four-phonon and isotope scattering but none by spins, and wave-like tunnelling between branches, on forces from r²SCAN", "program": "The DFT code, phono3py 4.13 and FourPhonon 1.3, with our own scripts for the force constants", "known_error": "In our tests near 300 K, some in PBEsol, crystals that were too anharmonic for this method or had imaginary modes came out at 0.3 to 4 times the measured value."}, "notes": ["The crystal is taken as perfectly ordered, and any mixing of its elements on one kind of site, as in a solid solution, would usually lower the conductivity, and greatly if their masses differ widely.", "An element's sites are numbered in the order in which the structure lists them.", "Wavevectors q are in the reciprocal axes of the conventional cell.", "The values leave out spin–orbit coupling.", "The remaining notes are on the crystal's structure and ground state.", "r²SCAN can choose the wrong magnetic order, or give one to a crystal that really has none."], "caution": "Some of these results are doubtful; see the notes after them.", "structure": {"cell": {"a": 11.28}, "sites": [["Cu", "24f", 0.2487, 0, 0], ["Mn", "4a", 0, 0, 0], ["Ta", "4b", 0.5, 0.5, 0.5], ["Se", "16e", 0.1201, 0.1201, 0.1201], ["Se", "16e", 0.625, 0.625, 0.625]], "relaxed_in": "r²SCAN", "starting_structure": "a calculated one, made by putting other elements into a structure from the Materials Project or the Crystallography Open Database and relaxing it with the learned potential PET-OMat"}, "values": {"conductivity_W_per_m_K": null}, "ground_state": {"method": "r²SCAN", "program": "dft", "energy_above_hull_meV_per_atom": 18, "magnetic_order": "antiferromagnetic"}, "notes_on_the_results": {"notes": ["The conductivity isn't settled, since at 600 K the calculated widths of its phonons are on average 8.2% of their frequencies, and we trust this perturbation theory only up to 8%. Without four-phonon scattering, whose calculated rates are unsure once they are so high, the mean width would be 3.3%. The fitted force constants give no imaginary phonon.", "The solution itself came to 2.50 W/(m K), as a mean over directions. That and the figures below may be far off, and count as no values. In our tests, crystals that were too anharmonic mostly came out at 0.4 to 0.9 times their measured conductivities, but CuI at 4 times. The force constants were fitted to the forces in 28 randomly displaced supercells, without the long-range forces of Born charges, for which the crystal's gap in r²SCAN is too narrow.", "The forces are those of the antiferromagnetic state that was calculated, at 0 K. Its spins then have less symmetry than the crystal, so the fit averages the force constants over their domains, and misses the harmonic forces by 0.8%. Heat that the spins carry is left out, and so is their scattering of phonons. That scattering would lower the lattice's part, above all where the spins are disordered. In our test at 300 K, MnF₂, MnO and MnTe, and NiO and Fe₂O₃ with a U, came out at 0.7 to 1.4 times their measured conductivities, but Cr₂O₃ at 3.4 times.", "The heat capacity is 1.82 MJ/(m³ K). In displacements as large as classical thermal motion's, the cubic forces are 29% of the harmonic ones. The strongest bonds set that figure, which says little of a loosely held atom. Over all the modes, most of which carry little heat, the phonons' widths are on average 8.2% of their frequencies, and would be 3.3% without four-phonon scattering. Four-phonon collisions make 25% of the scattering of those that carry the heat.", "Half of the heat is carried by phonons below 29 cm⁻¹, and nine tenths below 47, in a spectrum that reaches 295 and whose widest gap runs from 203 to 250. Half is carried by free paths of over 53 nm, in modes that hold 0.55% of the heat capacity. Half is carried by phonons that are faster than 1.7 km/s, and half by those that live longer than 33 ps. These medians follow whichever modes still carry the heat, so more scattering can raise them.", "By frequency, 28% of the heat is carried below 20 cm⁻¹, and from there, in steps of 10 cm⁻¹, the shares are 23, 27, 13 and 5%, with 5% above 60. By branch, counted from the lowest at each wavevector, the first 6 carry 34, 32, 21, 5, 3 and 3%, and the other 42 together 3%.", "These are the 8 modes with the largest shares of the heat on this mesh of 343 wavevectors, each with its number of equivalent wavevectors, its frequency, speed and lifetime, and their joint share: branch 2 at q = (2/7, 0, 0), ×6, 15 cm⁻¹, 1.7 km/s, 190 ps, 7.7%; branch 1 at q = (2/7, 0, 0), ×6, 15 cm⁻¹, 1.7 km/s, 190 ps, 7.7%; branch 3 at q = (2/7, 2/7, 0), ×12, 37 cm⁻¹, 2.7 km/s, 42 ps, 7.4%; branch 3 at q = (1/7, 1/7, 1/7), ×8, 24 cm⁻¹, 3.1 km/s, 34 ps, 6.9%; branch 2 at q = (1/7, 1/7, 1/7), ×8, 15 cm⁻¹, 1.9 km/s, 80 ps, 6.2%; branch 1 at q = (1/7, 1/7, 1/7), ×8, 15 cm⁻¹, 1.9 km/s, 80 ps, 6.2%; branch 4 at q = (3/7, 1/7, 1/7), ×24, 44 cm⁻¹, 2.6 km/s, 12 ps, 3.6%; branch 2 at q = (3/7, 1/7, 1/7), ×24, 26 cm⁻¹, 1.9 km/s, 23 ps, 3.4%. The modes nearest Γ also stand for the longer waves that the mesh misses, so their shares, and those of the lowest frequencies, depend on the mesh. The four-phonon rates are sampled at random, so the lifetime and share of a mode that is scattered mostly that way can be far off.", "It would be 36% higher without four-phonon scattering, the same with one isotope of each element, and the same by relaxation times, which treat every collision as resisting the flow. Tunnelling between modes gives 6% of it, or 0.15 W/(m K), which is left out of the shares of the heat above. Our own correction for the longest sound waves, which phono3py's mesh samples poorly, gives 17% of the conductivity. In grains of 100 nm, whose walls scatter every phonon, it is 1.45 W/(m K), or 58% as much. That includes 0.14 W/(m K) of tunnelling, which was calculated again with the walls' scattering added to the modes' widths. Of the heat in those grains, tunnelling aside, half is carried below 35 cm⁻¹ and nine tenths below 56, and the lowest three branches carry 78%. Tunnelling isn't calculated again for the mean values without four-phonon scattering and with one isotope of each element, but is held at 0.15 W/(m K).", "By the fitted force constants, the lowest optical mode at Γ is 42 cm⁻¹, with 52% of its kinetic energy on Cu and 48% on Se (24% on Se2 and 24% on Se1); and the lowest mode of the waves that double the cell, at X, is 36 cm⁻¹, moving the atoms mostly across the wavevector, with 49% of its kinetic energy on Se (25% on Se1 and 24% on Se2), 33% on Cu and 14% on Ta. Under 40 cm⁻¹ the fit can be off by tens of cm⁻¹, and can hide a weak instability. A mode can be low because its atoms are heavy, so these shares needn't show which atom is held most loosely.", "At 600 K its phonons are strongly damped. Heat then also shifts their frequencies, which is left out, and can change the value by a third or more.", "A separate calculation of its harmonic spectrum, by frozen waves, found no imaginary mode at its own wavevectors.", "The remaining notes are on the crystal's structure and ground state.", "The ground state's band edges weren't searched for again with spin–orbit coupling, so its gap with that may be too wide.", "Calculated moments can open a gap as narrow as this crystal's in one that is really a metal, as r²SCAN's do in TaSe₂, though a real gap may also be wider."]}, "run_times": {"this_property": ["Drawing of randomly displaced supercells: 2 s on 4 vCPUs (AMD EPYC).", "r²SCAN single point, 28 runs (spin-polarised): from 3.6 min (96 atoms, 12 k-points) to 12 min (160 atoms, 12 k-points) on 16 vCPUs, summing to 3.2 h.", "r²SCAN single point, 4 runs (160 atoms, spin-polarised): from 9.1 min (20 k-points) to 13 min (18 k-points) on 32 vCPUs (Intel Xeon), summing to 43 min.", "phono3py and FourPhonon, phonon Boltzmann transport with three-phonon scattering and randomly sampled four-phonon processes, after a fit of force constants to given forces (16 atoms, 343 three-phonon q-points): 97 s on 16 vCPUs (AMD EPYC).", "Together these used 75 vCPU-hours."]}}